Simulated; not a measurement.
{"formula": "Fe2TiSi", "space_group": "Fm-3m", "property": "elastic stiffness", "method": {"name": "r²SCAN, from the stresses under strains of about 1% with the atoms relaxed, at 0 K", "program": "dft", "known_error": "In our tests of r²SCAN on semiconductors and insulators without moments, the bulk modulus was typically 6% from the measured one (167 crystals), and the shear modulus 4%, mostly too high (57)."}, "notes": ["The constants are the independent ones, in Voigt's notation.", "The first three moduli are a polycrystal's, as Hill's means of Reuss's and Voigt's bounds, and they give the sound speeds and the Debye temperature. The hydrostatic bulk modulus is a single crystal's, in the limit of zero pressure. The minimum conductivity is Cahill's estimate of what vibrations alone would carry in the same solid fully disordered, at high temperature, and isn't the crystal's.", "An elastically stable crystal can still have unstable vibrations.", "The remaining notes are on the crystal's structure and ground state.", "In an intermetallic compound, boride, carbide or silicide of a transition metal, the gap in r²SCAN can be too wide as well as too narrow."], "values": {"bulk_modulus_GPa": 251, "shear_modulus_GPa": 171, "young_modulus_GPa": 419, "poisson_ratio": 0.22, "elastically_stable": true, "elastic_constants_GPa": {"C11": 491, "C12": 132, "C44": 166}, "density_g_per_cm3": 6.93, "hydrostatic_bulk_modulus_GPa": 251, "bulk_modulus_bounds_GPa": [251, 251], "shear_modulus_bounds_GPa": [171, 172], "universal_anisotropy_index": 0.01, "bulk_over_shear_modulus": 1.47, "young_moduli_along_x_y_z_GPa": [435, 435, 435], "linear_compressibilities_along_x_y_z_per_TPa": [1.33, 1.33, 1.33], "longitudinal_sound_speed_km_per_s": 8.32, "transverse_sound_speed_km_per_s": 4.97, "mean_sound_speed_km_per_s": 5.5, "debye_temperature_K": 732, "minimum_lattice_thermal_conductivity_W_per_m_K": 2.0}, "structure": {"cell": {"a": 5.645}, "sites": [["Fe", "8c", 0.25, 0.25, 0.25], ["Ti", "4a", 0, 0, 0], ["Si", "4b", 0.5, 0.5, 0.5]], "relaxed_in": "r²SCAN", "starting_structure": "a calculated one from the Materials Cloud three-dimensional crystals database, as copied in the data set Massive Atomic Diversity"}, "ground_state": {"method": "r²SCAN", "program": "dft", "energy_above_hull_meV_per_atom": 0, "magnetic_order": "none"}, "run_times": {"this_property": ["r²SCAN relaxation in a fixed cell for the elastic constants, 2 runs (4 atoms, 11×11×11 k-mesh, 3 steps): 13 to 30 s each on 4 vCPUs."]}}